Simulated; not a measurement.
{"formula": "LiSmCu2P2", "space_group": "P-3m1", "property": "vacancy", "of": {"defect": "P vacancy", "charge": 0}, "method": {"name": "r²SCAN supercell, relaxed in a fixed cell", "program": "our DFT code", "known_error": "In 25 pure metals the vacancy's energy was 0.3 eV from the measured one on average and up to 1.1 eV off; no alloy or metallic compound was checked, and of magnetic compounds only two oxides, whose O vacancies were 0.3 and 0.9 eV too high."}, "notes": ["It is in a supercell of 54 atoms that repeats every 9.6 Å.", "The 4f electrons of Sm are held in the core, so their moments are left out, and their number can't change beside a vacancy.", "In the compound the chemical potential of P is at most its element's, and wherever it is lower, the vacancy costs less by as much.", "The remaining notes are on the crystal's structure and ground state.", "Sm is calculated as trivalent, with its 4f electrons held in the core, so their moment and levels are left out. Its PAW file is pslibrary's, regenerated with an added f projector that was set by agreement with VASP."], "values": {"formation_energy_with_its_atom_put_in_its_element_eV": 3.3, "the_same_with_no_atom_moved_eV": 3.55, "element_as": "black P (space group Cmce; measured enthalpies usually start from red P or else from white P, which lies higher)", "change_of_net_moment_without_4f_moments_muB": 0.0}, "structure": {"cell": {"a": 3.991, "c": 6.677}, "sites": [["Li", "1a", 0, 0, 0], ["Sm", "1b", 0, 0, 0.5], ["Cu", "2d", "1/3", "2/3", 0.1643], ["P", "2d", "1/3", "2/3", 0.769]], "relaxed_in": "r²SCAN", "starting_structure": "a calculated one from the Materials Project"}, "ground_state": {"method": "r²SCAN", "program": "our DFT code", "energy_above_hull_meV_per_atom": 0, "magnetic_order_without_4f_moments": "none"}, "notes_on_the_results": {"notes": ["Relaxing moves the nearest atoms: 4 Cu by between 0.41 Å inwards and 0.03 Å outwards; 3 Li by 0.08 Å outwards.", "A learned potential (PET-OMat) gave DFT its first guess, and found no other low minimum by pushing the atoms around this vacancy. From the undistorted crystal, DFT reached the same energy."]}, "run_times": {"this_property": ["The learned potential PET-OMat, relaxations of a supercell with a vacancy (53 atoms, 1 defect position): 33 s on 16 vCPUs (AMD EPYC).", "Our DFT code, r²SCAN relaxation in a fixed cell, 3 runs (3×3×3 k-mesh): from 27 s (54 atoms, 5 steps) to 95 s (53 atoms, 5 steps) on 16 vCPUs, summing to 3.3 min.", "Our DFT code, r²SCAN single point, 7 runs: from 21 s (6 atoms, 1,575 k-points) to 2.1 min (53 atoms, 3×3×3 k-mesh, spin-polarised) on 16 vCPUs, summing to 7.6 min.", "Our DFT code, r²SCAN single point (6 atoms, 243 k-points): 12 s on 4 vCPUs (Intel Xeon).", "Together these used 3.1 vCPU-hours.", "Its runs, timed or not, include those on the perfect crystal, but not any shared ones behind its element's energy."]}}